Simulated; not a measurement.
{"material": "amorphous SiO₂/largely crystalline HfO₂ with an oxide layer of 50% Ag and 50% Lu, at 10.9×10¹⁴ cations/cm²", "family": "thinner and thicker dipole layers between amorphous silica and largely crystalline hafnia", "design": {"dopant": "Lu", "codopant": "Ag", "share": 50, "cations": 12}, "added_cations_1e14_per_cm2": {"Ag": 5.44, "Lu": 5.44}, "method": "Learned potentials made this structure. NEP89 quenched the two films, and PET-MAD relaxed them, and then, with every mass set to 25 u, melted the middle of the stack at 5000 K, held it at 3200 K for 4.5 ps, cooled it to 1400 K in 9 ps and then to 100 K, and relaxed it. r²SCAN at 500 eV (PAW, Γ point, dipole correction) then relaxed it for up to 12 steps, towards 0.12 eV/Å. Atoms tagged 0 stayed where the potentials put them, and those tagged 2 moved as one body. The undoped stacks' and crystalline oxides' values were calculated beforehand in the DFT code, with the same PAW files. A threshold shift is the vacuum step of a blank, which is the same stack with a layer of HfO₂, less this stack's. The blank's layer has as many cations as this one. What HSE06 adds to the blank is taken from a blank with eight. No cell was tested for whether bonds still join the silica to the hafnia.", "check_against_measurements": "At this dose the method failed its check. With La, Al and Y, mean shifts from the blank were 0.37 V off, where predicting no shift gives 0.29, though the three came out in the measured order. From the stack with no layer, which wasn't the check's zero, they were 0.20 V off. The measured values were interpolated or scaled from other doses, and the other elements and quantities are unchecked at this one. No measured shift was compared for Ag. No measured shift was compared for Lu.", "limits": "There is no silicon channel, gate metal or fixed charge, and the layer was put at the interface by hand. The potentials have no explicit long-range electrostatics. PET-MAD's energies favour large dipoles more than r²SCAN's do, so it probably exaggerates differences between layers. The slab's free faces can set its gap. The melt's height is fixed by an assumed volume for each oxide, which the added thickness mostly repeats.", "note": "This is one small glass. Its step scatters from glass to glass by 0.6 to 1.2 V, depending on the layer, so only the mean of many is a prediction. A state's shares are as the DFT code divides it among the atoms, and another division would give other shares.", "zero_of_the_shifts": "The blank only adds HfO₂ to HfO₂, which should shift nothing, yet its vacuum step lies 0.41 ± 0.05 V from that of the stack with no layer, for an unknown cause. So the zero of these shifts is unsure by about that much, and those from the blank were mostly more negative than the measured ones.", "threshold_shift_of_all_cells_V": {"mean": -1.001, "standard_error": 0.092, "cells": 122, "mean_from_the_stack_with_no_layer": -0.573}, "r2SCAN": {"vacuum_step_hafnia_less_silica_eV": 0.234, "slab_gap_eV": 2.346, "highest_filled_state_shares": {"O": 0.52, "Si": 0.01, "Hf": 0.03, "Ag": 0.43, "Lu": 0.01}, "lowest_empty_state_shares": {"O": 0.42, "Si": 0.03, "Hf": 0.03, "Ag": 0.51, "Lu": 0.01}, "threshold_shift_V": -1.982, "largest_force_left_eV_per_angstrom": 0.11, "dopants": {"Ag": {"effective_coordination_number": 3.73, "oxygen_bond_angstrom": 2.368, "share_of_its_oxygens_on_Si": 0.43, "share_of_its_oxygens_on_Hf": 0.62}, "Lu": {"effective_coordination_number": 5.27, "oxygen_bond_angstrom": 2.223, "share_of_its_oxygens_on_Si": 0.31, "share_of_its_oxygens_on_Hf": 0.76}}, "Si_O_Si_bridges": 43, "oxygens_on_one_Si": 10, "O_O_bonds": 0}, "structure_from_the_learned_potentials": {"cell_angstrom": [10.5, 10.5, 30.0], "elements": "O Si O O O Si Si Si Si O O Si O O O O Si O O O O O O Si O Si O O O O O Si O O O O Si O O Si O O Si O Si Si O O O Si Si Si Si O Si Si O Si O O O Si Si O O O O O O O O O O Hf O O O Hf Hf Hf O O O Hf O O O O Hf Hf Hf Hf O Hf Hf O O O O O Hf Hf O O O Hf Hf Hf O O O O O O O Hf O O O O O O O Hf O O Hf Hf Hf O O Hf O O O O Hf O O O O O O Hf Ag Ag Ag Ag O O O Ag O O O O Lu O Lu Lu Lu Ag O O Lu O O Lu", "tags": "100111011111110000011000110101110111101010111000010100011101000001110001222211122121211111112122112221212221222211121112211212122111221122112212111111111111111111111111", "positions_angstrom": [[5.966, 7.661, 11.916], [4.524, 10.298, 5.966], [1.972, 4.996, 6.512], [3.226, 0.013, 9.893], [2.8, 3.376, 13.619], [3.932, 2.885, 12.559], [3.104, 3.962, 7.082], [0.981, 6.832, 13.988], [5.679, 9.134, 11.343], [0.836, 8.558, 10.384], [2.529, 6.37, 14.287], [0.576, 9.111, 11.885], [3.537, 1.385, 12.157], [7.509, 3.137, 10.631], [4.598, 0.019, 7.604], [3.506, 0.895, 5.302], [0.924, 6.164, 6.977], [7.426, 4.479, 6.359], [9.435, 8.549, 8.676], [0.372, 5.624, 12.99], [6.906, 10.116, 11.75], [1.912, 10.171, 6.907], [0.801, 6.593, 8.546], [9.848, 1.529, 6.31], [1.104, 8.098, 12.977], [5.634, 6.099, 11.511], [3.828, 8.836, 5.742], [8.772, 1.51, 12.191], [4.62, 3.964, 6.415], [5.373, 2.668, 13.267], [4.26, 6.072, 10.609], [10.431, 7.532, 9.52], [3.237, 8.404, 8.26], [4.22, 9.444, 12.073], [3.902, 3.642, 11.107], [2.347, 8.7, 17.94], [3.101, 0.032, 11.496], [7.57, 10.186, 7.559], [0.001, 7.179, 15.192], [2.565, 8.672, 6.786], [9.521, 9.534, 12.097], [9.697, 3.078, 6.716], [8.532, 3.105, 11.894], [5.459, 5.56, 13.042], [2.677, 9.659, 16.623], [2.15, 1.126, 6.185], [9.974, 0.565, 7.623], [9.91, 5.659, 6.593], [6.497, 2.114, 6.946], [3.264, 4.826, 10.183], [7.138, 0.727, 6.375], [8.453, 0.095, 11.481], [8.919, 4.444, 7.065], [8.658, 4.427, 8.683], [4.135, 9.626, 8.888], [7.306, 4.378, 9.613], [5.429, 9.137, 9.746], [0.263, 5.251, 11.408], [6.092, 4.233, 8.561], [1.58, 10.374, 11.999], [2.488, 2.455, 7.081], [8.942, 10.105, 8.441], [6.124, 3.7, 7.018], [1.508, 7.546, 6.303], [8.492, 1.073, 5.53], [6.891, 5.605, 10.605], [8.682, 0.24, 9.898], [9.903, 6.428, 10.625], [3.309, 4.565, 8.547], [6.03, 0.002, 5.43], [0.724, 1.404, 5.453], [1.729, 5.072, 10.705], [3.612, 2.741, 22.88], [5.362, 3.858, 23.161], [0.115, 5.268, 22.679], [5.355, 5.229, 24.63], [2.981, 6.78, 19.6], [6.813, 10.331, 20.473], [6.571, 5.496, 17.56], [7.114, 1.275, 24.27], [7.112, 0.018, 22.688], [8.765, 9.508, 21.03], [1.86, 10.479, 24.642], [4.788, 2.125, 17.593], [7.109, 7.992, 22.871], [5.233, 3.932, 20.956], [3.484, 2.946, 19.006], [7.371, 9.76, 18.714], [7.077, 3.614, 20.144], [3.827, 7.058, 17.422], [1.048, 6.578, 18.618], [8.268, 1.047, 17.85], [3.6, 5.269, 22.679], [6.463, 9.231, 16.804], [8.865, 3.857, 23.164], [8.858, 5.231, 24.631], [4.761, 0.526, 19.934], [6.394, 3.317, 18.23], [8.867, 10.479, 24.64], [5.362, 10.48, 24.644], [5.359, 9.11, 23.171], [3.479, 4.733, 20.03], [3.609, 0.017, 22.687], [7.456, 5.417, 19.325], [0.114, 2.742, 22.882], [3.605, 6.52, 24.264], [1.862, 3.859, 23.167], [0.201, 3.264, 20.319], [0.113, 0.019, 22.683], [0.108, 7.993, 22.874], [5.366, 2.422, 24.69], [1.854, 7.672, 24.694], [9.932, 5.862, 17.598], [2.175, 5.987, 17.059], [7.546, 1.625, 19.831], [3.613, 1.272, 24.27], [6.226, 0.817, 17.005], [1.923, 9.454, 20.902], [8.786, 2.171, 16.221], [1.864, 2.421, 24.698], [5.36, 7.669, 24.692], [10.369, 8.168, 18.956], [5.545, 8.812, 21.075], [7.107, 6.522, 24.26], [0.961, 1.394, 20.239], [7.104, 5.268, 22.675], [9.567, 4.005, 16.837], [8.86, 9.11, 23.167], [0.114, 1.27, 24.271], [3.404, 0.548, 17.131], [4.974, 6.151, 15.893], [0.032, 9.887, 20.145], [7.116, 2.743, 22.877], [8.855, 7.672, 24.691], [4.565, 3.329, 16.037], [7.699, 4.653, 16.113], [1.858, 9.11, 23.168], [3.607, 7.992, 22.88], [9.62, 3.051, 18.575], [5.957, 9.028, 14.849], [1.858, 5.23, 24.641], [8.863, 2.422, 24.697], [7.346, 7.33, 17.042], [0.108, 6.524, 24.264], [10.366, 3.281, 14.022], [1.276, 1.656, 17.578], [5.677, 0.626, 14.19], [2.168, 1.428, 14.57], [1.498, 10.098, 15.607], [3.588, 8.536, 15.832], [8.086, 3.782, 13.267], [6.899, 6.996, 20.701], [2.145, 3.503, 21.16], [8.908, 3.724, 21.076], [10.008, 0.288, 18.44], [5.059, 8.452, 18.166], [3.771, 8.917, 19.916], [9.949, 3.822, 11.407], [9.382, 7.925, 16.87], [6.332, 4.132, 14.458], [2.786, 4.538, 15.506], [10.089, 0.605, 15.398], [8.402, 9.803, 16.421], [4.714, 5.448, 18.432], [4.604, 7.51, 14.237], [0.865, 3.662, 15.981], [1.2, 4.83, 19.487], [3.075, 1.495, 20.85]]}, "structure_after_r2SCAN": {"cell_angstrom": [10.5, 10.5, 30.0], "elements": "O Si O O O Si Si Si Si O O Si O O O O Si O O O O O O Si O Si O O O O O Si O O O O Si O O Si O O Si O Si Si O O O Si Si Si Si O Si Si O Si O O O Si Si O O O O O O O O O O Hf O O O Hf Hf Hf O O O Hf O O O O Hf Hf Hf Hf O Hf Hf O O O O O Hf Hf O O O Hf Hf Hf O O O O O O O Hf O O O O O O O Hf O O Hf Hf Hf O O Hf O O O O Hf O O O O O O Hf Ag Ag Ag Ag O O O Ag O O O O Lu O Lu Lu Lu Ag O O Lu O O Lu", "tags": "100111011111110000011000110101110111101010111000010100011101000001110001222211122121211111112122112221212221222211121112211212122111221122112212111111111111111111111111", "positions_angstrom": [[5.98, 7.726, 11.874], [4.524, 10.298, 5.966], [1.972, 4.996, 6.512], [3.242, 0.046, 9.864], [3.011, 3.539, 13.528], [4.097, 2.982, 12.467], [3.104, 3.962, 7.082], [1.16, 6.919, 13.868], [5.725, 9.211, 11.315], [0.881, 8.673, 10.27], [2.716, 6.487, 14.118], [0.654, 9.189, 11.793], [3.574, 1.521, 12.045], [7.535, 3.196, 10.643], [4.598, 0.019, 7.604], [3.506, 0.895, 5.302], [0.924, 6.164, 6.977], [7.426, 4.479, 6.359], [9.435, 8.549, 8.676], [0.486, 5.656, 12.982], [6.974, 10.156, 11.703], [1.912, 10.171, 6.907], [0.801, 6.593, 8.546], [9.848, 1.529, 6.31], [1.246, 8.104, 12.764], [5.664, 6.164, 11.43], [3.828, 8.836, 5.742], [8.843, 1.563, 12.144], [4.62, 3.964, 6.415], [5.549, 2.728, 13.123], [4.289, 6.176, 10.526], [10.47, 7.574, 9.515], [3.237, 8.404, 8.26], [4.288, 9.57, 12.05], [4.074, 3.739, 11.017], [2.604, 8.938, 17.772], [3.15, 0.136, 11.471], [7.57, 10.186, 7.559], [0.224, 7.369, 15.064], [2.565, 8.672, 6.786], [9.596, 9.577, 12.049], [9.697, 3.078, 6.716], [8.612, 3.164, 11.866], [5.517, 5.583, 12.931], [2.894, 9.834, 16.415], [2.15, 1.126, 6.185], [9.974, 0.565, 7.623], [9.91, 5.659, 6.593], [6.497, 2.114, 6.946], [3.323, 4.891, 10.158], [7.138, 0.727, 6.375], [8.518, 0.142, 11.462], [8.919, 4.444, 7.065], [8.658, 4.427, 8.683], [4.135, 9.626, 8.888], [7.31, 4.406, 9.606], [5.446, 9.16, 9.721], [0.339, 5.298, 11.405], [6.092, 4.233, 8.561], [1.628, 10.469, 11.957], [2.488, 2.455, 7.081], [8.942, 10.105, 8.441], [6.124, 3.7, 7.018], [1.508, 7.546, 6.303], [8.492, 1.073, 5.53], [6.924, 5.696, 10.516], [8.714, 0.279, 9.874], [9.983, 6.504, 10.658], [3.309, 4.565, 8.547], [6.03, 0.002, 5.43], [0.724, 1.404, 5.453], [1.8, 5.109, 10.696], [3.89, 2.998, 22.623], [5.64, 4.114, 22.905], [0.393, 5.524, 22.423], [5.633, 5.485, 24.374], [3.24, 7.006, 19.398], [7.129, 10.558, 20.225], [6.828, 5.738, 17.365], [7.392, 1.531, 24.014], [7.39, 0.275, 22.432], [9.042, 9.756, 20.781], [2.139, 10.735, 24.386], [5.049, 2.269, 17.464], [7.387, 8.248, 22.615], [5.495, 4.144, 20.715], [3.722, 3.18, 18.78], [7.669, 9.955, 18.475], [7.348, 3.828, 19.92], [4.067, 7.258, 17.258], [1.282, 6.777, 18.44], [8.536, 1.285, 17.604], [3.878, 5.525, 22.423], [6.718, 9.435, 16.601], [9.143, 4.113, 22.908], [9.136, 5.488, 24.375], [5.007, 0.803, 19.576], [6.636, 3.52, 18.031], [9.145, 10.736, 24.384], [5.64, 10.736, 24.388], [5.637, 9.366, 22.915], [3.751, 4.954, 19.826], [3.887, 0.274, 22.431], [7.739, 5.627, 19.108], [0.392, 2.998, 22.625], [3.883, 6.776, 24.008], [2.14, 4.116, 22.911], [0.458, 3.481, 20.09], [0.392, 0.276, 22.427], [0.386, 8.25, 22.618], [5.644, 2.678, 24.434], [2.132, 7.928, 24.438], [10.158, 6.1, 17.416], [2.413, 6.209, 16.882], [7.826, 1.841, 19.593], [3.891, 1.529, 24.014], [6.509, 1.027, 16.792], [2.202, 9.735, 20.665], [9.058, 2.393, 15.977], [2.143, 2.678, 24.441], [5.638, 7.926, 24.436], [10.639, 8.39, 18.792], [5.823, 9.095, 20.823], [7.385, 6.779, 24.004], [1.218, 1.623, 19.954], [7.383, 5.524, 22.419], [9.797, 4.254, 16.641], [9.138, 9.366, 22.911], [0.392, 1.527, 24.015], [3.671, 0.727, 16.827], [5.197, 6.302, 15.729], [0.311, 10.13, 19.905], [7.394, 2.999, 22.62], [9.133, 7.928, 24.435], [4.809, 3.469, 15.88], [7.911, 4.851, 15.934], [2.136, 9.366, 22.911], [3.885, 8.249, 22.624], [9.836, 3.263, 18.354], [6.139, 9.161, 14.672], [2.137, 5.486, 24.385], [9.141, 2.679, 24.441], [7.612, 7.556, 16.857], [0.386, 6.78, 24.008], [10.586, 3.276, 13.886], [1.508, 1.894, 17.357], [5.827, 0.767, 14.132], [2.403, 1.621, 14.537], [1.673, 10.231, 15.436], [3.743, 8.674, 15.621], [8.202, 3.873, 13.221], [7.259, 7.286, 20.416], [2.408, 3.721, 20.917], [9.175, 3.954, 20.832], [10.262, 0.465, 18.168], [5.302, 8.678, 17.939], [4.031, 9.146, 19.698], [10.019, 3.878, 11.337], [9.647, 8.205, 16.728], [6.451, 4.226, 14.397], [3.034, 4.715, 15.39], [10.292, 0.776, 15.117], [8.63, 10.026, 16.143], [4.987, 5.673, 18.26], [4.774, 7.63, 14.085], [1.104, 3.911, 15.836], [1.437, 5.034, 19.266], [3.337, 1.719, 20.61]]}, "run_times": ["melt and quench of 2 cells with the learned potential PET-MAD, 64 runs (168 atoms): 2,308 to 5,326 s each on 4 vCPUs (AMD EPYC, Intel Xeon).", "r²SCAN relaxation, 125 runs (168 atoms): 147 to 1,434 s each on 16 vCPUs (AMD EPYC, Intel Xeon).", "HSE06 single point, 4 runs (168 atoms): 546 to 1,213 s each on 16 vCPUs (AMD EPYC, Intel Xeon)."]}